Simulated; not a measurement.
{"formula": "LaZn2Ga5", "space_group": "Immm", "property": "optical response and colour of a metal", "method": {"name": "r²SCAN", "program": "dft", "known_error": "In our tests on 21 metals, its reflectance near 633 nm missed the measured one by 4 percentage points in the median, but by 19 to 28 in copper, TiN and AuAl₂, and in an earlier test by 38 in VN."}, "notes": ["The spectrum is that of independent particles, without local fields or spin–orbit coupling. The free electrons' damping isn't calculated, but taken as 0.1 eV. The transitions between bands are smeared by 0.1 eV, and their lifetimes, which would smooth peaks and dips, are left out.", "A reflectance is a flat surface's at normal incidence, and the colour is that of its mirror reflection in daylight. They and ε are means over polarisations. The film is free-standing and has that mean ε, and the sunlight is AM1.5G. The sphere is far smaller than the wavelength, and a value for a range is a mean over photon energy.", "r²SCAN misplaces the f levels of La, so the transitions from or to them are unreliable.", "The lowest plasmon is taken as the first energy at which ε₁ rises through zero with an ε₂ under 2, or under 5 if that zero is sharp. The strongest peak of energy loss can lie far higher. Over 8 eV ε₁ often grazes zero, so the plasmon can be many eV wide, and another zero could have counted. Its energy hasn't been tested against measurement."], "structure": {"cell": {"a": 4.283, "b": 6.886, "c": 10.33}, "sites": [["La", "2a", 0, 0, 0], ["Zn", "4j", 0.5, 0, 0.2556], ["Ga", "2d", 0.5, 0, 0.5], ["Ga", "8l", 0, 0.1888, 0.3663]], "relaxed_in": "r²SCAN", "starting_structure": "a calculated one from the Alexandria database"}, "values": {"unscreened_plasma_energy_of_free_electrons_eV": 5.53, "least_unscreened_plasma_energy_over_polarisations_eV": 4.07, "polarisation_of_plasmon_and_onset": "along c", "lowest_plasmon_eV": 13.06, "interband_onset_eV": null, "reflectance_percent": {"450 nm": 71, "550 nm": 73, "633 nm": 74, "650 nm": 74}, "permittivity_at_633_nm": {"ε1": -20, "ε2": 32}, "interband_ε2": {"0.5 eV": 63, "0.75 eV": 75, "1 eV": 73, "1.25 eV": 70, "1.5 eV": 54, "2 eV": 31, "3 eV": 16, "5 eV": 5.7}, "plasmonic_quality_−ε1/ε2_at_633_nm": 0.61, "colour_CIELAB": {"L*": 88, "a*": 0, "b*": 2, "C*": 2}, "sunlight_absorbed_by_an_opaque_piece_percent": 27, "daylight_through_a_10_nm_film_percent": 13, "width_of_hyperbolic_range_eV": 0.0, "absorption_of_a_small_sphere_in_water_um2_per_um3": {"400 to 700 nm": 9.1, "700 to 1350 nm": 2.2}, "mean_interband_ε2_from_800_to_2500_nm": 69}, "ground_state": {"method": "r²SCAN", "program": "dft", "energy_above_hull_meV_per_atom": 115, "magnetic_order": "none"}, "notes_on_the_results": {"notes": ["The free electrons' plasma energy is 5.53 eV (5.8 along a, 4.1 along b and 6.5 along c). The plasmon is given for light polarised along c, where the crystal conducts best. With the transitions between bands, the lowest plasmon lies at 13.06 eV, where that polarisation's ε₁ rises through zero and ε₂, with the free electrons' part, is 0.25.", "Up to 8 eV, the mean ε₂ of the transitions between bands has a local peak of 77 at 0.9 eV. For light polarised along c, the ε₂ of the transitions between bands is already over 1 at 0.3 eV, the lowest energy that is looked at, so no onset is given. A clear window, in which it stays under 1 just above the plasmon, is looked for only where the plasmon lies under 5 eV.", "At 633 nm, by axis, ε is −24 + 32i along a, −9.5 + 37i along b and −26 + 28i along c. Depending on the polarisation, it reflects 76% along a, 68% along b and 78% along c, a contrast of 10 points.", "The absorption of a small sphere of it in water has no strong, clear peak between 0.5 and 5 eV, but rises to 57 μm² per μm³ by 5 eV. The sphere's plasmon needs ε₁ near −3.5 and a small ε₂.", "From 0.49 eV to 1.24 eV, ε₁ is negative for one polarisation and positive for another. But to count as hyperbolic it has to be larger in size than ε₂ in both, and no such range is 0.05 eV wide. Within that stretch it comes nearest at 0.60 eV, where ε is −32 + 105i along a, 27 + 47i along b and −49 + 84i along c."]}, "run_times": {"this_property": ["r²SCAN single point with independent-particle optics (8 atoms, 540 k-points, 270-point k-mesh for the optics, 109 bands, k·p interpolation between the k-points): 2.6 min on 4 vCPUs (Intel Xeon)."]}}